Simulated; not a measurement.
{"formula": "Sr2LaRh4Sn3", "space_group": "P-4m2", "property": "optical response and colour of a metal", "method": {"name": "r²SCAN", "program": "dft", "known_error": "In our tests on 21 metals, its reflectance near 633 nm missed the measured one by 4 percentage points in the median, but by 19 to 28 in copper, TiN and AuAl₂, and in an earlier test by 38 in VN."}, "notes": ["The spectrum is that of independent particles, without local fields or spin–orbit coupling. The free electrons' damping isn't calculated, but taken as 0.1 eV. The transitions between bands are smeared by 0.1 eV, and their lifetimes, which would smooth peaks and dips, are left out.", "A reflectance is a flat surface's at normal incidence, and the colour is that of its mirror reflection in daylight. They and ε are means over polarisations. The film is free-standing and has that mean ε, and the sunlight is AM1.5G. The sphere is far smaller than the wavelength, and a value for a range is a mean over photon energy. The dip is the lowest clear local minimum from 390 to 750 nm, and its place is only rough.", "r²SCAN misplaces the f levels of La, so the transitions from or to them are unreliable.", "The lowest plasmon is taken as the first energy at which ε₁ rises through zero with an ε₂ under 2, or under 5 if that zero is sharp. The strongest peak of energy loss can lie far higher. Over 8 eV ε₁ often grazes zero, so the plasmon can be many eV wide, and another zero could have counted. Its energy hasn't been tested against measurement."], "values": {"unscreened_plasma_energy_of_free_electrons_eV": 2.37, "least_unscreened_plasma_energy_over_polarisations_eV": 0.95, "polarisation_of_plasmon_and_onset": "across c", "lowest_plasmon_eV": 12.89, "interband_onset_eV": null, "reflectance_percent": {"450 nm": 49, "550 nm": 50, "633 nm": 45, "650 nm": 44}, "permittivity_at_633_nm": {"ε1": 4.8, "ε2": 15}, "dip_in_reflectance": {"wavelength_nm": 650, "reflectance_percent": 44}, "interband_ε2": {"0.5 eV": 49, "0.75 eV": 37, "1 eV": 29, "1.25 eV": 23, "1.5 eV": 20, "2 eV": 15, "3 eV": 11, "5 eV": 5.8}, "colour_CIELAB": {"L*": 75, "a*": -4, "b*": 0, "C*": 4}, "sunlight_absorbed_by_an_opaque_piece_percent": 48, "daylight_through_a_10_nm_film_percent": 27, "width_of_hyperbolic_range_eV": 0.0, "absorption_of_a_small_sphere_in_water_um2_per_um3": {"400 to 700 nm": 18, "700 to 1350 nm": 6.4}, "mean_interband_ε2_from_800_to_2500_nm": 30}, "structure": {"cell": {"a": 4.577, "c": 11.239}, "sites": [["Sr", "2g", 0, 0.5, 0.2733], ["La", "1a", 0, 0, 0], ["Rh", "1c", 0.5, 0.5, 0.5], ["Rh", "1d", 0, 0, 0.5], ["Rh", "2g", 0, 0.5, 0.8583], ["Sn", "1b", 0.5, 0.5, 0], ["Sn", "2g", 0, 0.5, 0.6199]], "relaxed_in": "r²SCAN", "starting_structure": "a calculated one from the Alexandria database"}, "ground_state": {"method": "r²SCAN", "program": "dft", "energy_above_hull_meV_per_atom": 36, "magnetic_order": "none"}, "notes_on_the_results": {"notes": ["The free electrons' plasma energy is 2.37 eV (2.8 across c and 1.0 along c). The plasmon is given for light polarised across c, where the crystal conducts best. That polarisation's ε₁ first rises through zero at 1.00 eV, but with an ε₂ of 19 that is too damped to count as a plasmon. The lowest zero that is sharp, or has little loss, is the plasmon at 12.89 eV.", "Up to 8 eV, the mean ε₂ of the transitions between bands has a local peak of 50 at 0.5 eV. For light polarised across c, the ε₂ of the transitions between bands is already over 1 at 0.3 eV, the lowest energy that is looked at, so no onset is given. A clear window, in which it stays under 1 just above the plasmon, is looked for only where the plasmon lies under 5 eV.", "At 633 nm, depending on the polarisation, it reflects 43% across c and 48% along c, a contrast of 5 points.", "The absorption of a small sphere of it in water has no strong, clear peak between 0.5 and 5 eV, but rises to 65 μm² per μm³ by 5 eV. The sphere's plasmon needs ε₁ near −3.5 and a small ε₂.", "From 0.3 eV, the lowest energy that is looked at, to 1.00 eV, ε₁ is negative for one polarisation and positive for another, and that is the widest of several such stretches. But to count as hyperbolic it has to be larger in size than ε₂ in both, and no such range is 0.05 eV wide. Within that stretch it comes nearest at 0.72 eV, where ε is −10 + 32i across c and 34 + 57i along c."]}, "run_times": {"this_property": ["r²SCAN single point with independent-particle optics (10 atoms, 256 k-points, 128-point k-mesh for the optics, 181 bands, k·p interpolation between the k-points): 2.4 min on 4 vCPUs (AMD EPYC)."]}}